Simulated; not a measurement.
{"material": "amorphous Al₉₁Mg₉ oxide", "nominal_atomic_percent": {"Al": 37.07, "Mg": 3.67, "O": 59.27}, "how_its_cells_were_made": "The learned potential PET-MAD-S 1.6 cooled 6 melts of about 102 atoms (starting temperature 2900 to 3300 K) at 63 to 73 K/ps, with its pressure corrected to DFT's, to 45% of their starting temperature, and then to 300 K in a few ps. VASP, in r²SCAN+rVV10 without spin, then relaxed each glass's atoms and volume at 0 K. Springs kept the hot anions from pairing. So fast a quench leaves more disorder than a real glass has, and the composition may really crystallise or unmix.", "cell": "Number 3 of 6. One cell's values scatter about the glass's.", "atoms_in_the_cell": {"Al": 38, "Mg": 3, "O": 60}, "structure": {"method": "A learned potential's quench, last relaxed in r²SCAN+rVV10 by our DFT code.", "cubic_cell_side_angstrom": 10.126, "positions_angstrom": {"Al": [[3.03, 5.69, 2.63], [2.53, 8.85, 2.74], [4.56, 7.03, 0.13], [1.05, 0.8, 1.27], [8.23, 8.53, 6.69], [8.36, 9.83, 0.75], [3.23, 9.07, 8.72], [6.03, 2.16, 5.93], [5.15, 9.99, 1.02], [2.61, 9.11, 5.71], [6.97, 0.69, 8.47], [3.1, 3.49, 6.7], [4.84, 7.24, 4.2], [0.9, 4.21, 8.1], [7.64, 6.49, 3.84], [5.25, 4.56, 8.77], [10.06, 5.22, 2.64], [8.0, 3.45, 7.96], [8.62, 0.99, 5.93], [0.96, 7.7, 7.43], [4.72, 0.46, 3.67], [4.95, 3.77, 4.21], [7.41, 9.81, 3.7], [8.99, 2.87, 0.41], [7.97, 3.11, 3.4], [3.51, 6.59, 7.05], [1.67, 1.0, 7.03], [3.43, 1.96, 9.39], [0.34, 3.29, 5.3], [2.49, 2.58, 3.47], [6.82, 5.41, 1.15], [1.61, 6.32, 9.96], [6.41, 6.52, 6.83], [5.22, 9.56, 6.3], [8.77, 6.72, 9.44], [1.64, 3.61, 0.91], [6.2, 2.57, 0.54], [9.82, 7.96, 1.8]], "Mg": [[0.05, 0.29, 3.99], [0.79, 7.16, 4.64], [9.0, 5.89, 6.74]], "O": [[7.55, 6.02, 5.51], [4.21, 2.21, 3.55], [8.75, 9.38, 2.45], [4.85, 6.43, 5.89], [7.24, 2.34, 9.21], [2.17, 7.32, 6.08], [2.52, 5.08, 7.2], [6.02, 6.9, 0.99], [9.51, 3.37, 8.9], [9.75, 7.56, 6.25], [8.51, 9.47, 5.14], [1.21, 9.43, 7.1], [2.78, 0.58, 8.6], [2.68, 3.9, 2.24], [6.51, 7.83, 3.74], [1.18, 9.12, 1.55], [1.73, 4.58, 9.63], [1.77, 2.68, 7.61], [1.49, 9.0, 4.19], [4.27, 9.01, 4.75], [8.4, 1.42, 4.01], [8.97, 8.25, 0.2], [4.81, 1.53, 0.36], [4.33, 8.79, 10.07], [3.7, 10.05, 2.26], [9.31, 6.9, 3.26], [0.19, 6.32, 8.51], [0.39, 6.44, 1.13], [7.6, 2.71, 1.62], [7.87, 7.07, 7.95], [2.19, 7.63, 8.83], [9.53, 1.07, 0.55], [6.01, 0.58, 4.99], [4.66, 3.32, 5.92], [1.44, 5.75, 3.45], [4.59, 5.32, 3.52], [6.55, 3.18, 4.41], [10.12, 3.76, 1.47], [6.46, 8.36, 6.55], [3.45, 7.41, 3.07], [0.19, 1.53, 5.82], [2.94, 0.74, 5.81], [7.51, 5.08, 2.75], [8.35, 0.01, 7.56], [6.13, 0.15, 2.51], [2.04, 1.99, 0.4], [9.91, 4.27, 6.65], [8.16, 5.29, 0.06], [5.61, 0.87, 7.39], [3.93, 8.63, 7.2], [1.25, 1.45, 2.9], [4.13, 3.27, 8.45], [7.69, 2.35, 6.61], [5.66, 4.24, 0.36], [3.13, 6.27, 0.85], [6.7, 4.69, 7.72], [6.81, 10.05, 10.08], [4.69, 6.26, 8.56], [2.09, 3.34, 5.02], [9.5, 3.93, 3.94]]}}, "density": {"method": "The volume that VASP's r²SCAN+rVV10 gave after the learned potential's quench.", "known_error": "It was 4% from the measured density (root mean square) in 45 oxide glasses and dense films.", "g_per_cm3": 3.29}, "thermal_conductivity": {"method": "Calculated by the harmonic theory of Allen and Feldman, in r²SCAN+rVV10 without spin, by our plane-wave PAW DFT code. That relaxed the cell's atoms again at its volume, to 0.003 eV/Å, and found its force constants by perturbation theory, at 500 eV and Γ. They were interpolated to 4×4×4 wavevectors, with the long-ranged forces of the Born charges. A mode's diffusivity sums its couplings to the others by the heat flux, and we gave that sum's delta function a Gaussian's standard deviation of 1.5 meV, which is four spacings of the lower half of the modes. The modes have Bose–Einstein statistics, and the structure is frozen at every temperature. Anharmonicity, the long free paths of sound waves, any electrons' heat and a film's interfaces are left out.", "known_error": "It usually reads low, and it failed its check on films. For about 55 bulk oxide glasses at room temperature, it gave a median 0.8 of the measured value, and 0.65 to 1.1 for eight in ten. About a quarter of those were measured as diffusivities, which we multiplied by our own heat capacities. For 19 oxide and nitride films the median was 0.8 too, but that range was 0.5 to 1.6, and it predicted the changes between one laboratory's films no better than assuming none. In–Zn and In–Ga–Zn oxides read 0.45 to 0.75, and no oxide of Hf or Zr could be checked. Other temperatures are nearly unchecked, and the cold values can be much lower still, as Si₃N₄'s was at 100 K.", "at_300_k_w_per_m_k": 1.62, "along_x_y_and_z_at_300_k_w_per_m_k": [1.61, 1.71, 1.54], "by_temperature_w_per_m_k": {"100 K": 0.594, "150 K": 0.961, "200 K": 1.25, "250 K": 1.46, "300 K": 1.62, "400 K": 1.83, "500 K": 1.95, "600 K": 2.02}}, "dielectric_response": {"method": "Perturbation theory in r²SCAN+rVV10 by our DFT code, on a shifted 2×2×2 mesh, with the ions' part from the harmonic modes at Γ. One soft mode can dominate that part in a cell.", "known_error": "These weren't themselves checked against measurements. In 356 oxide cells both constants were a median 2% above those of a method in VASP, whose static constant erred by about 25% against measured oxides. That one was 1.6 to 1.8 times too high for five of nine films with much La or Zr, and only 0.4 to 0.6 of the four highest measured constants, those of Nb₂O₅, SrTa₂O₆, LaLuO₃ and a bismuth borate.", "electronic_dielectric_constant": 2.89, "static_dielectric_constant": 9.95, "mean_born_charges_e": {"Al": 2.79, "Mg": 1.99, "O": -1.87}}, "run_times": ["r²SCAN+rVV10 relaxation, perturbation theory with a field and Allen–Feldman sums in our DFT code (101 atoms): 322 s on 16 vCPUs (AMD EPYC)."]}